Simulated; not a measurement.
{"formula": "NpCCl", "space_group": "C2/m", "property": "band gap", "method": {"name": "HSE06, without phonons or spin–orbit coupling", "program": "dft", "known_error": "We have no test on such magnets, and in our tests on four magnetic dioxides of actinides HSE06 missed the measured gap by 0.3 eV on average."}, "notes": ["Whether the gap is direct is judged in the zone of the magnetic cell, which is twice as large as the crystal's primitive cell and folds its bands.", "Spin–orbit coupling, which is left out, splits the 5f bands of neptunium, and may change this gap markedly.", "HSE06 with spin–orbit coupling isn't set up here for magnets.", "The remaining notes are on the crystal's structure and ground state.", "A partly filled 5f shell has several states in r²SCAN, and a calculation can end in one that is up to 0.1 eV per atom above the lowest, with another gap and another ranking of the magnetic orders.", "The ground state's moments on neptunium are the spins alone, without the orbital moments that spin–orbit coupling brings. The real moments on neptunium, and their order, may be quite different, or they may vanish.", "r²SCAN puts the filled 5f levels of neptunium too high and the empty ones too low, so the real gap may be much wider than r²SCAN's.", "The ground state's two gaps alone don't show whether spin–orbit coupling has inverted the bands.", "r²SCAN+rVV10 can choose the wrong magnetic order, or give one to a crystal that really has none."], "caution": "The crystal's structure or ground state is in some doubt; see the notes after the results.", "values": {"band_gap_eV": 0.45, "gap_type": "indirect", "least_direct_gap_eV": 0.52, "band_gap_with_spin_orbit_eV": null}, "structure": {"cell": {"a": 7.268, "b": 3.701, "c": 9.187, "beta": 93.53}, "sites": [["Np", "4i", 0.1501, 0, 0.1551], ["C", "4i", 0.419, 0, 0.0331], ["Cl", "4i", 0.1651, 0, 0.6546]], "relaxed_in": "r²SCAN+rVV10", "starting_structure": "a calculated one from the Alexandria database"}, "ground_state": {"method": "r²SCAN+rVV10", "program": "dft", "energy_above_hull_meV_per_atom": 0, "band_gap_eV": 0.37, "band_gap_with_spin_orbit_eV": 0.35, "magnetic_order": "antiferromagnetic", "kind_of_order_is_decided_in_this_method": false}, "notes_on_the_results": {"notes": ["The remaining notes are on the crystal's structure and ground state.", "A run with spin–orbit coupling can settle in several states, so it was started both afresh and from the saved density of a run without the coupling. The start from the density gives the values with the coupling, since it ended 49 meV per Np atom below the fresh start, which had no gap, or one under 0.05 eV. These starts can't rule out a still lower state. Each run that read the density was on the DFT code, and its time includes a repeat of the run that saved it.", "Its orders lie further apart than couplings of spins could put them, mostly by their fillings of the 5f orbitals, so the order is in doubt."]}, "run_times": {"this_property": ["HSE06 single point with band energies, 2 runs (12 atoms, 30 k-points, bands at 8 k-points, spin-polarised): 4.5 to 4.7 min each on 16 vCPUs (Intel Xeon).", "PBEsol+U single point, 2 runs (12 atoms, 12 k-points, spin-polarised): 16 to 32 s each on 4 vCPUs (Intel Xeon).", "PBEsol+U search for the lowest filling of the orbitals (12 atoms, 12 k-points, spin-polarised, light settings): 25 s on 4 vCPUs (Intel Xeon).", "Together these used 2.5 vCPU-hours."]}}